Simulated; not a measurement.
{"material": "amorphous SiO₂/largely crystalline HfO₂ with an oxide layer of 75% Nb and 25% Ac", "family": "dipole layers between amorphous silica and largely crystalline hafnia", "design": {"dopant": "Ac", "codopant": "Nb", "share": 75}, "added_cations_1e14_per_cm2": {"Ac": 1.81, "Nb": 5.44}, "method": "Learned potentials made this structure. NEP89 quenched the two films, and PET-MAD relaxed them, and then, with every mass set to 25 u, melted the middle of the stack at 5000 K, held it at 3200 K for 4.5 ps, cooled it to 1400 K in 9 ps and then to 100 K, and relaxed it. r²SCAN at 500 eV (PAW, Γ point, dipole correction) then relaxed it for up to 12 steps, towards 0.12 eV/Å. Atoms tagged 0 stayed where the potentials put them, and those tagged 2 moved as one body. The undoped stacks' and crystalline oxides' values were calculated beforehand in the DFT code, with the same PAW files. A threshold shift is the vacuum step of a blank, which is the same stack with a layer of HfO₂, less this stack's.", "check_against_measurements": "This method missed its check: for six elements, differences between mean shifts were 0.32 V off, where 0.25 was allowed and predicting no change gives 0.44. That supports a large change's direction, and not its size. The other quantities are unchecked. No measured shift was compared for Ac. No measured shift was compared for Nb.", "limits": "There is no silicon channel, gate metal or fixed charge, and the layer was put at the interface by hand. The potentials have no explicit long-range electrostatics. PET-MAD's energies favour large dipoles more than r²SCAN's do, so it probably exaggerates differences between layers. The slab's free faces can set its gap. The melt's height is fixed by an assumed volume for each oxide, which the added thickness mostly repeats.", "note": "This is one small glass. Its step scatters from glass to glass by 0.6 to 1.2 V, depending on the layer, so only the mean of many is a prediction. A state's shares are as the DFT code divides it among the atoms, and another division would give other shares.", "zero_of_the_shifts": "The blank only adds HfO₂ to HfO₂, which should shift nothing, yet its vacuum step lies 0.26 ± 0.05 V from that of the stack with no layer, for an unknown cause. So the zero of these shifts is unsure by about that much, and those from the blank were mostly more negative than the measured ones. This layer's mean shift is negative from the blank and positive from the stack with no layer, so the calculation doesn't show which way it moves a threshold.", "threshold_shift_of_all_cells_V": {"mean": -0.181, "standard_error": 0.074, "cells": 128, "mean_from_the_stack_with_no_layer": 0.084}, "r2SCAN": {"vacuum_step_hafnia_less_silica_eV": -1.271, "slab_gap_eV": 2.906, "highest_filled_state_shares": {"O": 0.95, "Si": 0.0, "Hf": 0.05, "Nb": 0.0, "Ac": 0.0}, "lowest_empty_state_shares": {"O": 0.3, "Si": 0.01, "Hf": 0.03, "Nb": 0.66, "Ac": 0.0}, "threshold_shift_V": -0.144, "largest_force_left_eV_per_angstrom": 0.1, "dopants": {"Ac": {"effective_coordination_number": 4.92, "oxygen_bond_angstrom": 2.477, "share_of_its_oxygens_on_Si": 0.36, "share_of_its_oxygens_on_Hf": 0.36}, "Nb": {"effective_coordination_number": 4.39, "oxygen_bond_angstrom": 1.902, "share_of_its_oxygens_on_Si": 0.33, "share_of_its_oxygens_on_Hf": 0.42}}, "Si_O_Si_bridges": 42, "oxygens_on_one_Si": 12, "O_O_bonds": 0}, "structure_from_the_learned_potentials": {"cell_angstrom": [10.5, 10.5, 30.0], "elements": "O O O O O Si Si O Si Si Si O Si Si O O O Si O Si Si O O Si Si Si O O O O O Si O O O O O O O O Si O O O Si O O O O O O O O Si O O O Si Si O Si Si Si O Si O Si O O O O O Hf O O O Hf O Hf O O O O O O O Hf O O O Hf Hf O O O O Hf O O O O O O Hf Hf O Hf O Hf O O Hf O O Hf Hf O O Hf O Hf O Hf O Hf O Hf O O Hf O Hf O O Hf O O O O O O O Hf Hf O O O O O O Nb O O Nb Ac O O O O O Nb Nb Ac O O Nb O O Nb O", "tags": "10101100000011110010110100110001001100111010000101011100101101001011011021122222121211221221222121211111111222211122211221121112221212122121121111111111111111111111111111", "positions_angstrom": [[9.972, 7.471, 10.858], [6.463, 9.793, 5.417], [7.698, 2.512, 17.254], [7.145, 3.904, 5.798], [7.209, 3.687, 11.897], [9.32, 0.808, 9.166], [5.062, 9.721, 6.255], [4.737, 3.018, 6.341], [2.286, 0.317, 6.335], [1.471, 7.931, 7.604], [6.609, 5.971, 8.69], [3.157, 4.156, 8.071], [2.2, 5.366, 12.079], [9.772, 5.981, 11.45], [1.295, 8.185, 9.198], [2.81, 4.17, 13.021], [5.326, 6.929, 8.316], [5.747, 4.28, 6.533], [2.884, 6.739, 12.523], [3.699, 2.698, 7.531], [0.334, 8.749, 10.36], [4.373, 2.635, 11.524], [3.79, 0.089, 5.699], [3.452, 2.685, 12.862], [8.681, 3.822, 6.366], [6.807, 9.943, 8.684], [9.871, 9.981, 9.908], [4.534, 8.711, 12.05], [4.597, 8.189, 6.146], [6.177, 4.528, 8.084], [0.676, 4.201, 8.71], [3.84, 1.807, 10.204], [8.748, 3.639, 7.986], [8.982, 10.395, 5.478], [0.593, 5.497, 12.268], [6.735, 5.855, 10.305], [1.889, 9.407, 7.046], [8.011, 6.479, 7.97], [9.695, 2.215, 9.932], [7.687, 0.741, 9.175], [2.149, 4.003, 9.34], [4.516, 2.015, 8.75], [5.283, 5.748, 16.703], [9.978, 0.842, 7.694], [9.97, 1.032, 6.078], [5.452, 10.163, 7.794], [8.366, 7.775, 5.655], [2.343, 2.488, 9.971], [2.732, 6.909, 7.352], [1.217, 9.354, 11.582], [0.962, 0.732, 5.471], [4.61, 7.51, 14.393], [4.052, 0.249, 10.568], [3.637, 8.005, 13.174], [9.45, 2.54, 5.719], [2.49, 1.681, 7.208], [8.159, 5.465, 17.115], [7.912, 9.303, 5.996], [5.3, 9.885, 11.232], [6.246, 9.247, 10.04], [9.066, 6.73, 6.71], [7.07, 5.269, 11.807], [4.341, 6.862, 7.006], [4.889, 5.607, 6.101], [0.321, 1.715, 15.764], [9.337, 5.275, 6.028], [9.729, 3.714, 9.254], [5.987, 5.815, 12.921], [0.046, 7.358, 7.04], [2.48, 5.073, 10.508], [9.399, 4.854, 10.335], [7.828, 9.237, 7.63], [9.448, 9.47, 23.043], [6.058, 4.217, 18.735], [1.451, 2.584, 20.673], [0.061, 0.72, 22.763], [6.78, 7.72, 24.134], [5.628, 2.47, 24.573], [4.189, 2.468, 23.053], [2.82, 9.462, 24.516], [6.654, 9.356, 20.31], [0.376, 5.97, 24.579], [6.194, 1.299, 19.808], [5.629, 5.973, 24.573], [3.939, 2.542, 20.873], [1.391, 6.0, 21.032], [6.78, 4.221, 24.139], [2.819, 5.965, 24.527], [3.695, 9.537, 20.849], [0.062, 4.218, 22.766], [9.445, 2.47, 23.046], [10.247, 9.528, 18.772], [2.783, 0.718, 22.568], [5.309, 4.218, 22.757], [2.82, 2.461, 24.532], [2.489, 6.198, 18.822], [9.447, 5.97, 23.042], [6.45, 6.697, 19.523], [0.376, 2.468, 24.583], [8.876, 0.684, 18.684], [4.916, 2.469, 16.927], [3.743, 0.793, 18.859], [9.085, 7.721, 18.693], [10.473, 2.306, 19.311], [9.084, 7.319, 16.568], [1.168, 9.312, 17.38], [5.13, 9.781, 19.112], [5.31, 7.716, 22.748], [4.191, 5.966, 23.052], [2.786, 7.706, 22.567], [8.067, 2.474, 24.511], [7.867, 7.631, 20.428], [1.064, 0.368, 15.012], [4.042, 5.886, 20.826], [1.528, 7.716, 24.152], [1.527, 4.215, 24.159], [8.036, 4.22, 22.554], [9.133, 2.257, 20.804], [2.418, 4.394, 20.448], [8.036, 0.724, 22.554], [6.777, 0.721, 24.136], [2.491, 9.023, 13.824], [7.894, 0.633, 20.518], [8.067, 9.471, 24.504], [0.152, 6.284, 19.395], [0.579, 4.26, 19.05], [2.613, 0.882, 20.537], [2.784, 4.208, 22.575], [0.377, 9.468, 24.58], [4.193, 9.466, 23.045], [3.732, 10.283, 15.95], [1.529, 0.716, 24.154], [6.208, 10.434, 17.432], [0.064, 7.721, 22.758], [4.776, 5.973, 18.761], [5.629, 9.47, 24.566], [8.068, 5.974, 24.506], [9.166, 9.458, 20.787], [8.038, 7.718, 22.551], [3.47, 4.017, 18.691], [9.222, 6.151, 20.814], [5.307, 0.72, 22.751], [4.882, 2.568, 19.019], [2.754, 7.587, 20.405], [4.247, 8.013, 18.851], [10.014, 0.687, 12.722], [0.855, 0.43, 19.714], [0.902, 3.098, 15.22], [0.119, 6.247, 17.277], [10.489, 7.99, 15.222], [4.871, 1.098, 15.661], [6.226, 0.278, 12.177], [2.491, 7.093, 15.977], [1.169, 0.124, 13.02], [1.89, 4.785, 16.69], [4.257, 2.192, 14.182], [7.452, 7.195, 15.234], [9.222, 1.367, 15.433], [0.951, 8.204, 19.793], [8.452, 5.993, 12.366], [5.975, 6.231, 14.79], [6.893, 4.194, 16.962], [7.774, 1.754, 12.972], [6.597, 4.325, 15.075], [2.275, 1.563, 12.634], [1.667, 8.657, 15.72], [0.471, 1.807, 17.385], [6.721, 0.795, 15.122], [7.92, 0.591, 16.755], [8.87, 9.438, 16.874]]}, "structure_after_r2SCAN": {"cell_angstrom": [10.5, 10.5, 30.0], "elements": "O O O O O Si Si O Si Si Si O Si Si O O O Si O Si Si O O Si Si Si O O O O O Si O O O O O O O O Si O O O Si O O O O O O O O Si O O O Si Si O Si Si Si O Si O Si O O O O O Hf O O O Hf O Hf O O O O O O O Hf O O O Hf Hf O O O O Hf O O O O O O Hf Hf O Hf O Hf O O Hf O O Hf Hf O O Hf O Hf O Hf O Hf O Hf O O Hf O Hf O O Hf O O O O O O O Hf Hf O O O O O O Nb O O Nb Ac O O O O O Nb Nb Ac O O Nb O O Nb O", "tags": "10101100000011110010110100110001001100111010000101011100101101001011011021122222121211221221222121211111111222211122211221121112221212122121121111111111111111111111111111", "positions_angstrom": [[9.972, 7.456, 10.864], [6.463, 9.793, 5.417], [7.539, 2.575, 17.134], [7.145, 3.904, 5.798], [7.11, 3.746, 11.852], [9.306, 0.803, 9.157], [5.062, 9.721, 6.255], [4.737, 3.018, 6.341], [2.286, 0.317, 6.335], [1.471, 7.931, 7.604], [6.609, 5.971, 8.69], [3.157, 4.156, 8.071], [2.15, 5.358, 12.074], [9.738, 5.968, 11.45], [1.282, 8.174, 9.19], [2.806, 4.19, 13.021], [5.326, 6.929, 8.316], [5.747, 4.28, 6.533], [2.769, 6.758, 12.511], [3.699, 2.698, 7.531], [0.303, 8.738, 10.335], [4.332, 2.627, 11.506], [3.79, 0.089, 5.699], [3.389, 2.678, 12.831], [8.681, 3.822, 6.366], [6.807, 9.943, 8.684], [9.813, 9.936, 9.856], [4.432, 8.682, 11.957], [4.597, 8.189, 6.146], [6.177, 4.528, 8.084], [0.676, 4.201, 8.71], [3.812, 1.796, 10.188], [8.748, 3.639, 7.986], [8.982, 10.395, 5.478], [0.541, 5.444, 12.276], [6.741, 5.919, 10.289], [1.889, 9.407, 7.046], [8.011, 6.479, 7.97], [9.701, 2.205, 9.919], [7.673, 0.759, 9.142], [2.144, 3.997, 9.333], [4.516, 2.015, 8.75], [5.093, 5.8, 16.578], [9.978, 0.842, 7.694], [9.97, 1.032, 6.078], [5.452, 10.163, 7.794], [8.366, 7.775, 5.655], [2.321, 2.474, 9.931], [2.732, 6.909, 7.352], [1.198, 9.391, 11.513], [0.962, 0.732, 5.471], [4.484, 7.592, 14.341], [3.99, 0.231, 10.515], [3.519, 8.048, 13.109], [9.45, 2.54, 5.719], [2.49, 1.681, 7.208], [7.968, 5.527, 17.009], [7.912, 9.303, 5.996], [5.232, 9.866, 11.19], [6.23, 9.246, 10.027], [9.066, 6.73, 6.71], [7.018, 5.322, 11.789], [4.341, 6.862, 7.006], [4.889, 5.607, 6.101], [0.162, 1.758, 15.617], [9.337, 5.275, 6.028], [9.729, 3.708, 9.254], [5.899, 5.915, 12.836], [0.046, 7.358, 7.04], [2.456, 5.059, 10.51], [9.378, 4.849, 10.322], [7.828, 9.237, 7.63], [9.172, 9.534, 22.871], [5.848, 4.286, 18.617], [1.21, 2.65, 20.5], [-0.215, 0.784, 22.592], [6.504, 7.784, 23.962], [5.352, 2.534, 24.401], [3.913, 2.532, 22.882], [2.544, 9.526, 24.344], [6.42, 9.42, 20.108], [0.1, 6.034, 24.407], [5.95, 1.358, 19.671], [5.353, 6.037, 24.401], [3.691, 2.607, 20.719], [1.134, 6.061, 20.876], [6.504, 4.285, 23.967], [2.543, 6.029, 24.355], [3.451, 9.606, 20.676], [-0.214, 4.282, 22.595], [9.17, 2.534, 22.874], [10.03, 9.583, 18.636], [2.507, 0.782, 22.396], [5.033, 4.282, 22.585], [2.544, 2.524, 24.36], [2.235, 6.26, 18.682], [9.171, 6.034, 22.87], [6.204, 6.772, 19.357], [0.101, 2.531, 24.411], [8.665, 0.75, 18.533], [4.728, 2.509, 16.816], [3.509, 0.876, 18.702], [8.847, 7.781, 18.534], [10.229, 2.378, 19.158], [8.92, 7.41, 16.408], [0.961, 9.354, 17.269], [4.876, 9.843, 18.943], [5.034, 7.78, 22.576], [3.915, 6.03, 22.881], [2.51, 7.77, 22.396], [7.791, 2.538, 24.339], [7.627, 7.691, 20.255], [0.916, 0.41, 14.918], [3.792, 5.954, 20.67], [1.252, 7.779, 23.981], [1.251, 4.279, 23.987], [7.76, 4.284, 22.382], [8.885, 2.321, 20.643], [2.165, 4.466, 20.281], [7.76, 0.788, 22.382], [6.501, 0.785, 23.965], [2.388, 9.08, 13.747], [7.654, 0.69, 20.35], [7.792, 9.535, 24.332], [-0.099, 6.339, 19.235], [0.338, 4.324, 18.887], [2.372, 0.956, 20.367], [2.508, 4.272, 22.403], [0.102, 9.532, 24.408], [3.917, 9.53, 22.873], [3.517, 10.281, 15.901], [1.253, 0.78, 23.983], [5.967, 10.519, 17.276], [-0.212, 7.785, 22.587], [4.535, 6.039, 18.603], [5.353, 9.534, 24.395], [7.792, 6.038, 24.334], [8.916, 9.52, 20.631], [7.762, 7.782, 22.38], [3.256, 4.097, 18.538], [8.962, 6.205, 20.651], [5.031, 0.784, 22.58], [4.664, 2.648, 18.888], [2.504, 7.652, 20.238], [3.999, 8.074, 18.685], [9.922, 0.709, 12.6], [0.617, 0.502, 19.558], [0.706, 3.115, 14.992], [-0.091, 6.31, 17.12], [10.33, 8.095, 15.073], [4.728, 1.045, 15.652], [6.113, 0.258, 12.158], [2.298, 7.128, 15.847], [1.068, 0.176, 12.932], [1.663, 4.776, 16.549], [4.168, 2.126, 14.133], [7.301, 7.27, 15.12], [9.06, 1.403, 15.316], [0.696, 8.257, 19.661], [8.416, 6.003, 12.36], [5.828, 6.294, 14.7], [6.713, 4.258, 16.856], [7.651, 1.79, 12.929], [6.439, 4.388, 14.972], [2.16, 1.634, 12.552], [1.515, 8.709, 15.616], [0.315, 1.919, 17.233], [6.574, 0.788, 15.022], [7.754, 0.667, 16.612], [8.679, 9.506, 16.74]]}, "run_times": ["melt and quench of 2 cells with the learned potential PET-MAD, 64 runs (170 atoms): 3,037 to 6,193 s each on 4 vCPUs (AMD EPYC, Intel Xeon).", "r²SCAN relaxation, 128 runs (170 atoms): 350 to 2,711 s each on 16 vCPUs (AMD EPYC, Intel Xeon).", "HSE06 single point, 4 runs (170 atoms): 1,071 to 3,193 s each on 16 vCPUs (AMD EPYC, Intel Xeon)."]}